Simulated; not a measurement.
{"formula": "Er3InN", "space_group": "Pm-3m", "property": "optical response and colour of a metal", "method": {"name": "r²SCAN", "program": "our DFT code", "known_error": "In our tests on 21 metals, its reflectance near 633 nm missed the measured one by 4 percentage points in the median, but by 19 to 28 in copper, TiN and AuAl₂, and in an earlier test by 38 in VN."}, "notes": ["The spectrum is that of independent particles, without local fields or spin–orbit coupling. The free electrons' damping isn't calculated, but taken as 0.1 eV. The transitions between bands are smeared by 0.1 eV, and their lifetimes, which would smooth peaks and dips, are left out.", "A reflectance is a flat surface's at normal incidence, and the colour is that of its mirror reflection in daylight. They and ε are means over polarisations. The film is free-standing and has that mean ε, and the sunlight is AM1.5G. The sphere is far smaller than the wavelength, and a value for a range is a mean over photon energy. The dip is the lowest clear local minimum from 390 to 750 nm, and its place is only rough.", "The 4f electrons of Er are held in the core, so every transition from or to them is missing.", "The lowest plasmon is taken as the first energy at which ε₁ rises through zero with an ε₂ under 2, or under 5 if that zero is sharp. The strongest peak of energy loss can lie far higher.", "The remaining notes are on the crystal's structure and ground state.", "Er is calculated as trivalent, with its 4f electrons held in the core, so their moment and levels are left out. Its PAW file is pslibrary's, regenerated with an added f projector that was set by agreement with VASP."], "values": {"unscreened_plasma_energy_of_free_electrons_eV": 3.33, "lowest_plasmon_eV": 0.76, "interband_onset_eV": 1.16, "width_of_clear_window_above_plasmon_eV": 0.4, "reflectance_percent": {"450 nm": 47, "550 nm": 54, "633 nm": 55, "650 nm": 55}, "permittivity_at_633_nm": {"ε1": 8.1, "ε2": 27}, "dip_in_reflectance": {"wavelength_nm": 450, "reflectance_percent": 47}, "interband_ε2": {"0.5 eV": 0.0, "0.75 eV": 0.0, "1 eV": 0.0, "1.25 eV": 4.1, "1.5 eV": 14, "2 eV": 26, "3 eV": 16, "5 eV": 8.4}, "colour_CIELAB": {"L*": 78, "a*": -2, "b*": 5, "C*": 5}, "sunlight_absorbed_by_an_opaque_piece_percent": 52, "daylight_through_a_10_nm_film_percent": 20, "absorption_of_a_small_sphere_in_water_um2_per_um3": {"400 to 700 nm": 13, "700 to 1350 nm": 1.7}, "mean_interband_ε2_from_800_to_2500_nm": 3.1}, "structure": {"cell": {"a": 4.731}, "sites": [["Er", "3c", 0, 0.5, 0.5], ["In", "1a", 0, 0, 0], ["N", "1b", 0.5, 0.5, 0.5]], "relaxed_in": "r²SCAN", "starting_structure": "a measured one from the Crystallography Open Database"}, "ground_state": {"method": "r²SCAN", "program": "our DFT code", "energy_above_hull_meV_per_atom": 0, "magnetic_order_without_4f_moments": "none"}, "notes_on_the_results": {"notes": ["With the transitions between bands, the lowest plasmon lies at 0.76 eV, where the mean ε₁ rises through zero and ε₂, with the free electrons' part, is 2.5. With such a loss a zero counts only if its width is under a fifth of its energy, and this one's width is 0.09 eV, which depends on the assumed damping.", "Up to 8 eV, the mean ε₂ of the transitions between bands has a local peak of 28 at 1.9 eV. It first reaches 1 at 1.16 eV. It stays under 1 from the plasmon up to 1.16 eV, which is a clear window of 0.40 eV.", "Between 0.5 and 5 eV, a small sphere of it in water absorbs with its most prominent peak at 0.71 eV, where its cross-section for each volume is 25 μm² per μm³ and ε is −3.2 + 3.0i. By 5 eV that cross-section has risen further, to 58. The sphere's plasmon needs ε₁ near −3.5 and a small ε₂."]}, "run_times": {"this_property": ["Our DFT code, r²SCAN single point with independent-particle optics (5 atoms, 9×9×9 k-mesh, 46 empty bands): 58 s on 4 vCPUs (AMD EPYC)."]}}